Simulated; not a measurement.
{"formula": "Sc2CrTeO8", "space_group": "Cmmm", "property": "magnetic ordering temperature, exchange couplings and magnons", "method": {"name": "r²SCAN fit to collinear orders' energies, with a classical Monte Carlo", "program": "The DFT code and UppASD 6.0.2", "known_error": "On insulators in our tests, it came within a quarter of the measured ordering temperature for 8 of 17, and was mostly too high."}, "notes": ["The couplings are from the energies of collinear orders, with the relaxed crystal held. 10 runs were made, in cells of up to 24 atoms. The k-meshes have 72 points.", "They are fitted to E = −Σ J e·e over pairs of unit vectors, so a positive J favours parallel spins. There are 5 couplings, out to 8.9 Å, which take in those of longer bonds. The fit has no separate term for one bond within that reach. They have as many terms as there are energies, so nothing tests the fit.", "The magnons are from linear spin-wave theory without anisotropy.", "The Curie–Weiss temperature is much rougher than an ordering temperature, and can have the wrong sign where couplings compete.", "A coupling's neighbours are the number of such pairs that an atom of its first site has, on average.", "With the same couplings, quantum spins S would have mean-field and Curie–Weiss temperatures (S + 1)/S times as large as these classical ones.", "For Cr, Mn, Fe and Ni, r²SCAN's couplings are about 1.2 to 2.2 times too strong (judging by Alaei et al., arXiv:2504.15764). Classical spins order too low, which partly hides that in the temperature.", "The values leave out spin–orbit coupling.", "The remaining notes are on the crystal's structure and ground state.", "r²SCAN can choose the wrong magnetic order, or give one to a crystal that really has none."], "caution": "The crystal's structure or ground state is in some doubt; see the notes after the results.", "values": {"neel_temperature_K": 8.7, "mean_field_temperature_K": 11, "curie_weiss_temperature_K": -11, "model_keeps_the_order": true, "magnon_bandwidth_meV": 3.3, "fastest_magnon_speed_km_per_s": 2.1, "slowest_magnon_speed_km_per_s": 1.1, "mean_spins_with_what_they_induce_μB": {"Cr": 2.0}, "chief_couplings": [{"pair": "Cr–Cr", "distance_Å": 4.69, "neighbours": 4, "spins": "opposed", "J_meV": -0.33}, {"pair": "Cr–Cr", "distance_Å": 6.16, "neighbours": 2, "spins": "opposed", "J_meV": -0.58}, {"pair": "Cr–Cr", "distance_Å": 6.49, "neighbours": 2, "spins": "parallel", "J_meV": -0.07}, {"pair": "Cr–Cr", "distance_Å": 7.74, "neighbours": 8, "spins": "parallel", "J_meV": 0.03}, {"pair": "Cr–Cr", "distance_Å": 8.95, "neighbours": 4, "spins": "opposed", "J_meV": -0.09}]}, "structure": {"cell": {"a": 6.495, "b": 6.762, "c": 6.156}, "sites": [["Sc", "4k", 0, 0, 0.2443], ["Cr", "2b", 0.5, 0, 0], ["Te", "2c", 0.5, 0, 0.5], ["O", "4g", 0.2166, 0, 0], ["O", "4h", 0.2075, 0, 0.5], ["O", "8n", 0, 0.316, 0.2559]], "relaxed_in": "r²SCAN", "starting_structure": "a calculated one from the Alexandria database"}, "ground_state": {"method": "r²SCAN", "program": "dft", "energy_above_hull_meV_per_atom": 76, "magnetic_order": "antiferromagnetic"}, "notes_on_the_results": {"notes": ["All of one atom's couplings add up to: Cr +2.92 meV. In such a sum each counts as positive where it favours this order. In the model, parallel spins lie 2.8 meV per spin above this order, with the structure held.", "In the model this order is stable against every small turn, so no spiral, canting or other order lies lower.", "The remaining notes are on the crystal's structure and ground state.", "Without a U, the gap in r²SCAN of a compound with moments on an open d shell can be several times too narrow."]}, "run_times": {"this_property": ["r²SCAN single point, 10 runs (24 atoms, 72 k-points, spin-polarised): 8 to 12 s each on 16 vCPUs (AMD EPYC), summing to 1.7 min.", "UppASD, classical Heisenberg Monte Carlo temperature scan with the model's ground state and spin waves (2 spins and 20 couplings per cell, supercells of some thousands of spins): 24 s on 16 vCPUs (AMD EPYC).", "Together these used 34 vCPU-minutes."]}}